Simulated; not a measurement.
{"step": "Si3H8* + Cl* → SiH3SiH2SiH2* + HCl*", "face": "NiSi(010)", "about": "Part of a network of reactions for the thermal atomic layer deposition of NiSi on itself. The slab was cut from the crystal at rev-vdW-DF2's lattice (a = 5.156, b = 3.364, c = 5.600 Å), and is 6.7 Å thick, with its lowest 40% of atoms held and Ni and Si outermost. In rev-vdW-DF2 its surface energy is 16% above that of the lowest face that was tried, (111), at chemical potentials midway between those of the film's equilibria with its two neighbouring solids. In rev-vdW-DF2's tests of this slab with Cl, CO and an adatom, a finer k-mesh than the energies' moved an energy of adsorption by up to 0.01 eV (0.9%), a wider cell (where the site was the same) by 0.05 eV (3.9%), and more held layers by 0.03 eV (2.3%), where the percentages are of those energies' mean size. Large adsorbates in the wide cell also shift the top atoms sideways, by up to 0.5 Å, which those tests don't cover. ", "method": "Plane-wave PAW DFT in our DFT code. rev-vdW-DF2 made the structures and vibrations, from starts that learned potentials proposed, and r²SCAN+rVV10, optB88-vdW and RPBE are single points on those structures. optB88-vdW is close kin to rev-vdW-DF2, so their agreement shows little, and RPBE has no dispersion, so it binds large fragments too weakly. A star marks what is adsorbed. Each fragment is alone in its cell on a clean face, where a film that grows is crowded and rough. Energies are electronic, with no zero-point energy unless they say so. The slab is Ni40Si40, with its lowest 32 atoms held, in a cell of 1.16 nm² by 25 Å, with a dipole correction. Its k-mesh is 2×2 shifted for structures and 3×3 shifted for energies, which are extrapolated from a Gaussian smearing of 0.2 eV. Each energy had a search for lower electronic states. rev-vdW-DF2's also tested for a magnet, and the other methods have spin only where it found one. Wavenumbers are with the slab held still, so by the reduced mass the stretch of a bond to one of its atoms is too low, by up to about half where that atom is much the lighter. Reactants and products are each at their lowest found, and apart, from runs that aren't among those timed here. For a metal complex that any cycle doses, a whole silane, H2, O2, O3 and N2O, that is only among the forms in which it lands from the gas. Atoms count as bonded within 1.22 times the sum of their covalent radii plus 0.1 Å, and hollows of different stacking aren't told apart.", "search": "The learned potential PET-MAD began 18 scans and 40 guesses with the bonds half made, and refined the lowest, which it also tried at 24 other places. Another learned potential climbed from 32 copies of the lowest tops. DFT tried 3 of the lowest paths, and a lower one may exist. Moves between sites and conformers are taken to be faster than the step. One calculator jumped between all these structures, which is the likely cause of any warning on its trajectory's energy.", "known_errors": ["Against 15 barriers of small molecules on Ru, Rh, Ir and NiAl, derived from measurements (three are those of functionals that match molecular beams, one of them RPBE), the mean absolute error was 0.41 eV (46% of the mean size) in rev-vdW-DF2, 0.50 (55%) in r²SCAN+rVV10, 0.35 (39%) in optB88-vdW and 0.16 (18%) in RPBE. On average rev-vdW-DF2 put the 7 from the gas 0.56 eV (77%) too low, the 5 splittings on the surface 0.29 eV (31%) too low and the 3 recombinations 0.28 eV (22%) too high. In rev-vdW-DF2, 29 differences between them of over 0.2 eV (0.87 on average) were 58% off, and 86% had the right sign. So rev-vdW-DF2 missed our pass mark (0.2 eV and 25%, with differences under 50% off and 85% right in sign). RPBE met it. Trends between faces are barely tested. No measured case had a halogen, a precursor or a large ligand, or was on Mo or a silicide.", "A random 162 steps were searched again on PET-MAD alone, about three times as hard and from another seed. In rev-vdW-DF2 its top was over 0.1 eV lower (about 14% of a typical barrier) in 24, and that much higher in 11. Only 10 of the lower ones were converged saddles that lead to the products, and those were at most 0.5 eV lower.", "As a test of the program alone, VASP made r²SCAN+rVV10 single points on the same structures for 1099 steps of smaller fragments without spin. Its barriers differed from our DFT code's by a mean 0.004 eV (0.6% of their mean size), and by at most 0.03."], "outcome": "The top is a saddle that was converged on DFT's forces, with a negative curvature along its mode. DFT relaxations from its two sides gave the structures before and after it. Those could stop at 0.05 eV/Å, so either may be a shelf and no true minimum.", "top_above_the_reactants_eV": {"rev-vdW-DF2": 1.22, "r²SCAN+rVV10": 1.3, "optB88-vdW": 1.33, "RPBE": 1.41, "range": "0.19 eV, 14% of their mean size (0.11 eV without RPBE)"}, "reaction_energy_eV": {"rev-vdW-DF2": 0.55, "r²SCAN+rVV10": 0.59, "optB88-vdW": 0.63, "RPBE": 0.6, "range": "0.08 eV, 14% of their mean size (0.08 eV without RPBE)", "signs": "agree"}, "rates": {"about": "By transition-state theory, at kT/h over the highest in free energy of the top and the two sides, with no tunnelling, diffusion or count of equivalent paths. Where two fragments meet, a constant is per site, and is to be multiplied by both coverages. The adsorbate's atoms vibrate harmonically on a rigid slab, with imaginary modes and those under 50 cm⁻¹ raised to that, which understates the entropy of what is loosely bound.", "°C": [200, 300, 400], "forward": {"rev-vdW-DF2_zero_point_change_to_the_top_eV": -0.11, "rev-vdW-DF2_prefactor_over_the_top_at_300_°C_per_s": "1.1e+12", "log10_rate_constant_per_s": {"rev-vdW-DF2": [0.2, 2.3, 3.8], "r²SCAN+rVV10": [-0.7, 1.5, 3.1], "optB88-vdW": [-1.0, 1.3, 3.0], "RPBE": [-1.8, 0.6, 2.4], "range": [2.0, 1.7, 1.4], "range_without_RPBE": [1.2, 1.0, 0.8]}}, "backward": {"rev-vdW-DF2_zero_point_change_to_the_top_eV": -0.07, "rev-vdW-DF2_prefactor_over_the_top_at_300_°C_per_s": "8.6e+11", "log10_rate_constant_per_s": {"rev-vdW-DF2": [5.5, 6.7, 7.5], "r²SCAN+rVV10": [5.0, 6.2, 7.1], "optB88-vdW": [5.3, 6.4, 7.3], "RPBE": [4.1, 5.5, 6.4], "range": [1.4, 1.2, 1.1], "range_without_RPBE": [0.5, 0.5, 0.4]}}}, "in_rev-vdW-DF2": {"apart": {"Si3H8*": "Si to 2 Ni (×2); H to 1 Ni (×2)", "Cl*": "Cl to 1 Si", "HCl*": "no bond to the slab", "SiH3SiH2SiH2*": "Si to 1 Si; Si to 2 Ni (×2); H to 1 Ni (×2)"}, "along_the_path": {"before": {"eV_against_the_top_on_the_structures_mesh": -0.76, "parting_Si8–H9_Å": 1.57, "forming_H9–Cl12_Å": 2.94, "bonded": "Si to 2 Ni (×2); H to 1 Ni (×2); H to 1 Si; Cl to 2 Ni"}, "top": {"eV_against_the_top_on_the_structures_mesh": 0.0, "parting_Si8–H9_Å": 1.74, "forming_H9–Cl12_Å": 1.74, "bonded": "Si to 2 Ni (×2); H to 1 Ni (×2); Si to 1 Si; Cl to 1 Ni"}, "after": {"eV_against_the_top_on_the_structures_mesh": -0.64, "parting_Si8–H9_Å": 2.99, "forming_H9–Cl12_Å": 1.3, "bonded": "Si to 2 Ni (×2); H to 1 Ni (×2); Si to 1 Si"}}, "at_the_top": {"bonds_to_the_slab_Å": {"Si1–Ni(s)": [2.3, 2.38], "H2–Ni(s)": [1.62], "Si5–Ni(s)": [2.28, 2.33], "H6–Ni(s)": [1.64], "Si8–Si(s)": [2.65], "Cl12–Ni(s)": [2.32]}, "own_bonds_Å": {"Si1–H2": 1.64, "Si1–H3": 1.5, "Si1–H4": 1.49, "Si1–Si5": 2.79, "Si5–H6": 1.66, "Si5–H7": 1.51, "Si5–Si8": 2.37, "Si8–H9": 1.74, "Si8–H10": 1.5, "Si8–H11": 1.49}, "bader_charge_e": -0.21, "bader_charges_e": {"Si1": 1.9, "Si5": 1.23, "Si8": 1.48, "Cl12": -0.47}, "work_function_eV": {"clean": 5.01, "with_it": 4.93}, "d_band_centre_of_the_bonded_atoms_when_clean_eV": -1.77, "largest_move_of_a_slab_atom_Å": 0.29, "wavenumbers_cm-1": "731i 39 81 102 114 165 174 191 211 236 268 286 344 359 412 462 484 511 546 587 650 660 746 756 857 890 1029 1213 1341 1436 1460 2056 2089 2093 2133 2142", "structure_Å": "Si1 0.00 0.00 2.03; H2 0.29 -1.57 1.65; H3 1.34 0.38 2.58; H4 -0.93 -0.24 3.17; Si5 -0.99 2.60 1.92; H6 -0.19 4.04 1.74; H7 -0.35 2.34 3.26; Si8 -3.30 2.61 2.46; H9 -4.81 1.97 1.90; H10 -3.31 1.53 3.50; H11 -3.87 3.88 3.03; Cl12 -6.46 1.63 2.34; Ni(s) -0.71 1.16 0.18; Ni(s) -0.12 -1.38 0.09; Ni(s) -0.15 3.82 0.12; Si(s) -4.23 2.20 0.02; Ni(s) -6.38 1.30 0.04"}}, "run_times": ["a search for a fragment's poses with the learned potential PET-MAD (91 atoms): 934 s on 16 vCPUs (Intel Xeon).", "a search for a step's saddles with the learned potential PET-MAD (92 atoms): 2,753 s on 16 vCPUs (Intel Xeon).", "rev-vdW-DF2 search for a saddle and its ends in our DFT code, with the learned potential PET-MAD choosing the steps, 2 runs (92 atoms): 690 to 1,491 s each on 16 vCPUs (AMD EPYC, Intel Xeon).", "rev-vdW-DF2 relaxation of a slab in our DFT code (80 atoms): 40 s on 16 vCPUs (Intel Xeon).", "rev-vdW-DF2 single point on a slab in our DFT code, with a search for lower electronic states, 3 runs (80 to 92 atoms): 38 to 545 s each on 16 vCPUs (Intel Xeon).", "r²SCAN+rVV10 single point on a slab in our DFT code, with a search for lower electronic states, 2 runs (80 to 92 atoms): 477 to 605 s each on 16 vCPUs (Intel Xeon).", "optB88-vdW single point on a slab in our DFT code, with a search for lower electronic states, 2 runs (80 to 92 atoms): 35 to 36 s each on 16 vCPUs (AMD EPYC).", "RPBE single point on a slab in our DFT code, with a search for lower electronic states, 2 runs (80 to 92 atoms): 28 to 120 s each on 16 vCPUs (AMD EPYC, Intel Xeon).", "searches for saddles and their ends with a learned potential, and not DFT (92 atoms): 18 s on one shared H100.", "rev-vdW-DF2 force constants of an adsorbate by finite differences in our DFT code, 2 runs (92 atoms): 837 to 1,696 s each on 16 vCPUs (Intel Xeon)."]}